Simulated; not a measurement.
{"series": "Al(C2H5)3* → Al(C2H5)2* + C2H5* on CoAl(110)", "what_changes": "the layer that covers the face", "about": "These values are gathered from the members' own records, and the series may have further members that aren't given here. A pair of members is compared in the methods that have both. The methods disagree on it if two put it in opposite orders, each by more than any stated margin, and it's otherwise too close to tell if one is within that margin. Signs are counted likewise. A percentage is null where the mean size is within the margin. Agreement between methods doesn't show that they're right.", "quantities": [{"quantity": "the top above the free molecule, in eV", "methods_and_checks": ["Plane-wave PAW DFT. rev-vdW-DF2 made the structures and vibrations, from starts that learned potentials proposed, and r²SCAN+rVV10, optB88-vdW and RPBE are single points on those structures. optB88-vdW is close kin to rev-vdW-DF2, so their agreement shows little. RPBE has no dispersion, so it binds large fragments too weakly, to the slab and to each other. A star marks what is adsorbed. Energies are electronic, with no zero-point energy unless they say so. PET-MAD ran with D3 dispersion. A covered cell keeps its whole layer, and no barrier to getting through that is counted. Against 15 barriers of small molecules on Ru, Rh, Ir and NiAl, derived from measurements (three are those of functionals that match molecular beams, one of them RPBE), the mean absolute error was 0.41 eV (46% of the mean size) in rev-vdW-DF2, 0.50 (55%) in r²SCAN+rVV10, 0.35 (39%) in optB88-vdW and 0.16 (18%) in RPBE. On average rev-vdW-DF2 put the 7 from the gas 0.56 eV (77%) too low, the 5 splittings on the surface 0.29 eV (31%) too low and the 3 recombinations 0.28 eV (22%) too high. In rev-vdW-DF2, 29 differences between them of over 0.2 eV (0.87 on average) were 58% off, and 86% had the right sign. So rev-vdW-DF2 missed our pass mark (0.2 eV and 25%, with differences under 50% off and 85% right in sign). RPBE met it. Trends between faces are barely tested. No measured case had a halogen, a precursor or a large ligand, or was on Mo or a silicide. That check is of clean faces. Among spectators only two values were checked, water's binding among O on Ru and CO's barrier to burning among O on Rh (with 0.44 of a layer, against the measured 0.5), and the mean absolute error was 0.18 eV (20% of the mean size) in rev-vdW-DF2, 0.33 (37%) in r²SCAN+rVV10, 0.18 (21%) in optB88-vdW and 0.27 (30%) in RPBE. These are too few for a pass."], "members": [{"member": "CH2CHCH2*, 2 in the cell, or 2.2 a nm²", "note": "On the lowest proposed path DFT found no saddle, and its start relaxed straight to the products. Its own record lists doubts.", "r²SCAN+rVV10": -1.31, "optB88-vdW": -1.01, "RPBE": 1.15}, {"member": "PF3*, 2 in the cell, or 2.2 a nm²", "note": "On the lowest proposed path DFT found no saddle, and its start relaxed straight to the products. Its own record lists doubts.", "r²SCAN+rVV10": -1.97, "RPBE": 0.39}, {"member": "C2H5*, 4 in the cell, or 4.4 a nm²", "note": "Its own record lists doubts. ", "rev-vdW-DF2": -0.12, "r²SCAN+rVV10": -0.24, "optB88-vdW": -0.31, "RPBE": 2.38}, {"member": "CO*, 4 in the cell, or 4.4 a nm²", "note": "On the lowest proposed path DFT found no saddle, and its start relaxed straight to the products. Its own record lists doubts.", "r²SCAN+rVV10": -2.04, "optB88-vdW": -1.73, "RPBE": 0.41}, {"member": "Cl*, 4 in the cell, or 4.4 a nm²", "note": "Its own record lists doubts. ", "rev-vdW-DF2": -0.77, "r²SCAN+rVV10": -0.76, "optB88-vdW": -0.84, "RPBE": 1.14}, {"member": "Al*, 13 in the cell, or 14.3 a nm²", "note": "Its own record lists doubts.", "rev-vdW-DF2": -1.65, "r²SCAN+rVV10": -1.76, "optB88-vdW": -1.74, "RPBE": -0.57}, {"member": "Co*, 16 in the cell, or 17.6 a nm²", "note": "The saddle's mode hardly changes the reacting Al–C distance, so it's mainly another motion, such as a turn, a slide or an approach to the slab. Its own record lists doubts.", "rev-vdW-DF2": -2.02, "optB88-vdW": -1.99, "RPBE": -0.09}]}]}